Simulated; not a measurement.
{"formula": "CaIr2B2", "space_group": "Fddd", "property": "optical response and colour of a metal", "method": {"name": "r²SCAN", "program": "dft", "known_error": "In our tests on 21 metals, its reflectance near 633 nm missed the measured one by 4 percentage points in the median, but by 19 to 28 in copper, TiN and AuAl₂, and in an earlier test by 38 in VN."}, "notes": ["The spectrum is that of independent particles, without local fields or spin–orbit coupling. The free electrons' damping isn't calculated, but taken as 0.1 eV. The transitions between bands are smeared by 0.1 eV, and their lifetimes, which would smooth peaks and dips, are left out.", "A reflectance is a flat surface's at normal incidence, and the colour is that of its mirror reflection in daylight. They and ε are means over polarisations. The film is free-standing and has that mean ε, and the sunlight is AM1.5G. The sphere is far smaller than the wavelength, and a value for a range is a mean over photon energy.", "The lowest plasmon is taken as the first energy at which ε₁ rises through zero with an ε₂ under 2, or under 5 if that zero is sharp. The strongest peak of energy loss can lie far higher. Over 8 eV ε₁ often grazes zero, so the plasmon can be many eV wide, and another zero could have counted. Its energy hasn't been tested against measurement."], "structure": {"origin_choice": 2, "cell": {"a": 5.949, "b": 9.243, "c": 10.654}, "sites": [["Ca", "8a", 0.125, 0.125, 0.125], ["Ir", "16g", 0.125, 0.125, 0.4947], ["B", "16f", 0.125, 0.4473, 0.125]], "relaxed_in": "r²SCAN", "starting_structure": "a measured one from the Crystallography Open Database"}, "values": {"unscreened_plasma_energy_of_free_electrons_eV": 2.5, "least_unscreened_plasma_energy_over_polarisations_eV": 2.04, "polarisation_of_plasmon_and_onset": "along b", "lowest_plasmon_eV": 15.16, "interband_onset_eV": null, "reflectance_percent": {"450 nm": 43, "550 nm": 41, "633 nm": 41, "650 nm": 41}, "permittivity_at_633_nm": {"ε1": 7.4, "ε2": 12}, "interband_ε2": {"0.5 eV": 22, "0.75 eV": 34, "1 eV": 21, "1.25 eV": 15, "1.5 eV": 18, "2 eV": 12, "3 eV": 14, "5 eV": 6.1}, "colour_CIELAB": {"L*": 71, "a*": -1, "b*": -2, "C*": 2}, "sunlight_absorbed_by_an_opaque_piece_percent": 54, "daylight_through_a_10_nm_film_percent": 32, "width_of_hyperbolic_range_eV": 0.0, "absorption_of_a_small_sphere_in_water_um2_per_um3": {"400 to 700 nm": 12, "700 to 1350 nm": 6.5}, "mean_interband_ε2_from_800_to_2500_nm": 22}, "ground_state": {"method": "r²SCAN", "program": "dft", "energy_above_hull_meV_per_atom": 0, "magnetic_order": "none"}, "notes_on_the_results": {"notes": ["The free electrons' plasma energy is 2.50 eV (2.3 along a, 3.1 along b and 2.0 along c). The plasmon is given for light polarised along b, where the crystal conducts best. That polarisation's ε₁ first rises through zero at 0.47 eV, but with an ε₂ of 37 that is too damped to count as a plasmon. The lowest zero that is sharp, or has little loss, is the plasmon at 15.16 eV.", "Up to 8 eV, the mean ε₂ of the transitions between bands has local peaks of 35 at 0.7 eV, 15 at 2.6 eV and 7.3 at 7.4 eV. For light polarised along b, the ε₂ of the transitions between bands is already over 1 at 0.3 eV, the lowest energy that is looked at, so no onset is given. A clear window, in which it stays under 1 just above the plasmon, is looked for only where the plasmon lies under 5 eV.", "At 633 nm, by axis, ε is 2.5 + 15i along a, 11 + 8.1i along b and 9.1 + 13i along c. Depending on the polarisation, it reflects 46% along a, 35% along b and 41% along c, a contrast of 12 points by the unrounded values.", "Between 0.5 and 5 eV, a small sphere of it in water absorbs with its most prominent peak at 4.99 eV, where its cross-section for each volume is 62 μm² per μm³ and ε is −0.15 + 5.6i for the polarisation that absorbs most. The sphere's plasmon needs ε₁ near −3.5 and a small ε₂.", "From 4.16 eV to 5.03 eV, ε₁ is negative for one polarisation and positive for another, and that is the widest of several such stretches. But to count as hyperbolic it has to be larger in size than ε₂ in both, and no such range is 0.05 eV wide. Within that stretch it comes nearest at 4.34 eV, where ε is 1.3 + 7.9i along a, 0.18 + 11i along b and −1.7 + 9.6i along c."]}, "run_times": {"this_property": ["r²SCAN single point with independent-particle optics (10 atoms, 384 k-points, 76 empty bands): 27 min on 4 vCPUs (Intel Xeon)."]}}